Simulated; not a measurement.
{"formula": "C5H4O2N2", "space_group": "P2_1", "property": "band gap under pressure", "method": {"name": "r²SCAN+rVV10, from cells of slightly less and more volume with the shape and atoms relaxed, at 0 K", "program": "dft", "known_error": "In our tests of r²SCAN on nine mostly stiff crystals without moments, the gap's dE/d ln V was on average 1.0 eV from the measured one and its dE/dP 7 meV per GPa, though a soft crystal's error per GPa can be many times that."}, "notes": ["Its molecules, chains or layers are only weakly bound to one another, so the modulus, and any slope per GPa, is rough.", "The remaining notes are on the crystal's structure and ground state.", "In a crystal of molecules, the gap in r²SCAN+rVV10 was typically 35 to 45% narrower than by G₀W₀ in our tests."], "caution": "Some of these results are doubtful; see the notes after them.", "values": {"gap_slope_with_pressure_meV_per_GPa": -23.5, "gap_slope_with_log_volume_eV": 0.35, "least_direct_gap_slope_with_log_volume_eV": 0.47, "hydrostatic_bulk_modulus_GPa": 15.0}, "structure": {"cell": {"a": 3.537, "b": 11.146, "c": 6.169, "beta": 94.07}, "sites": [["C", "2a", 0.0761, 0, 0.0327], ["C", "2a", 0.1537, 0.1147, 0.9566], ["C", "2a", 0.2779, 0.9178, 0.7247], ["C", "2a", 0.3534, 0.0314, 0.6458], ["C", "2a", 0.3574, 0.8073, 0.5971], ["H", "2a", 0.0404, 0.4881, 0.8106], ["H", "2a", 0.0973, 0.1943, 0.0496], ["H", "2a", 0.404, 0.252, 0.6581], ["H", "2a", 0.468, 0.0458, 0.4898], ["O", "2a", 0.271, 0.7074, 0.6561], ["O", "2a", 0.4699, 0.3314, 0.5802], ["N", "2a", 0.1368, 0.9019, 0.9181], ["N", "2a", 0.2916, 0.1292, 0.7628]], "relaxed_in": "r²SCAN+rVV10", "starting_structure": "a measured one from the Crystallography Open Database"}, "ground_state": {"method": "r²SCAN+rVV10", "program": "dft", "energy_above_hull_meV_per_atom": 244, "band_gap_eV": 3.09, "magnetic_order": "none"}, "notes_on_the_results": {"notes": ["With 2% less and more volume (steps of 0.02 in ln V), and the shape and atoms relaxed, the pressure changes by +0.32 and −0.28 GPa, which is a bulk modulus of 15.0 GPa. Each 1% of volume changes a by 0.50%, b by 0.17% and c by 0.30%, and the angles too.", "The r²SCAN+rVV10 gap changes by −7 meV when squeezed and by +7 meV when stretched, so dE/d ln V is 0.35 eV and dE/dP is −23.5 meV per GPa.", "The least direct gap changes by −10 meV when squeezed and by +9 meV when stretched, so its dE/d ln V is 0.47 eV and its dE/dP is −31.4 meV per GPa.", "A slope of under 1 eV in the volume is within the method's error, so even its sign is unsure.", "The remaining notes are on the crystal's structure and ground state.", "Its volume ends 8% smaller than in the measured structure from which it began. The calculation leaves out thermal and zero-point expansion.", "Another structure of this formula, a measured one (COD 2237770) in space group P2_1/m, made of separate C₅H₄O₂N₂ molecules whose atoms are bonded differently, lies 15 meV per atom below the crystal."]}, "run_times": {"this_property": ["r²SCAN+rVV10 relaxation in a fixed cell, 9 runs (26 atoms, 160 k-points): from 12 s (2 steps) to 1.8 min (8 steps) on 16 vCPUs, summing to 6.6 min.", "r²SCAN+rVV10 single point with band energies, 3 runs (26 atoms, bands at 49 k-points): from 11 s (48 k-points) to 11 s (36 k-points) on 16 vCPUs (Intel Xeon), summing to 33 s.", "Together these used 1.9 vCPU-hours."]}}